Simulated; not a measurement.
{"formula": "CsSbF4", "space_group": "Pbam", "property": "refractive index and optical absorption", "method": {"name": "r²SCAN by independent particles, moved to HSE06's gap, without excitons, local fields, phonons or spin–orbit coupling", "program": "dft", "known_error": "In our tests on 54 crystals with direct gaps over 1.2 eV, it missed the refractive index measured below the gap by 3% on average, while Abbe numbers were about a quarter too high, and absorption near the edge was often only half the measured."}, "notes": ["If p, d or f levels of Sb form a band edge, spin–orbit coupling mixes them, which can shrink the spread between polarisations.", "The onsets rest on HSE06's gap, which is too narrow in such halides, and leave out excitons, which lower a real edge and so take back part of that error. In our tests on five, that gap lay from 1.5 eV under the measured edge of absorption to 0.3 above it.", "The remaining notes are on the crystal's structure and ground state.", "The gap of a halide in r²SCAN is typically 25 to 35% too narrow, by our tests."], "structure": {"cell": {"a": 9.624, "b": 15.711, "c": 6.342}, "sites": [["Cs", "4g", 0.0913, 0.1156, 0], ["Cs", "4h", 0.1391, 0.7622, 0.5], ["Sb", "4g", 0.0288, 0.3712, 0], ["Sb", "4h", 0.2133, 0.499, 0.5], ["F", "4g", 0.1124, 0.7181, 0], ["F", "4h", 0.1629, 0.0968, 0.5], ["F", "8i", 0.11, 0.2949, 0.2237], ["F", "8i", 0.1238, 0.5856, 0.2441], ["F", "8i", 0.159, 0.9527, 0.2797]], "relaxed_in": "r²SCAN", "starting_structure": "a measured one from the Crystallography Open Database"}, "values": {"refractive_index_at_long_wavelengths": 1.61, "electronic_permittivity": 2.6, "refractive_index_at_589_nm": 1.63, "refractive_index_at_589_nm_by_polarisation": {"along a": 1.62, "along b": 1.62, "along c": 1.67}, "birefringence_at_long_wavelengths": 0.043, "birefringence_at_589_nm": 0.048, "abbe_number": 38, "onset_of_direct_absorption_at_1_per_μm_eV": 5.85, "onset_above_band_gap_eV": 0.01, "onset_of_direct_absorption_at_10_per_μm_eV": 5.86, "direct_absorption_at_589_nm_per_μm": 0, "efficiency_of_an_ideal_solar_cell_0.5_μm_thick_by_direct_absorption_percent": 0.0}, "ground_state": {"method": "r²SCAN", "program": "dft", "energy_above_hull_meV_per_atom": 0, "magnetic_order": "none"}, "notes_on_the_results": {"notes": ["Every transition is moved up by 0.74 eV, which makes the least direct gap 5.85 eV, as in HSE06. That is also its band gap, to within 0.02 eV.", "The transition across r²SCAN's least direct gap, at Γ, is allowed: its Kane energy 2|p|²/m is 3.3 eV, as a mean over polarisations (0.00 along a, 0.00 along b and 9.8 along c). That is summed over the 3 transitions within about 0.03 eV of the lowest. Another strong transition lies only 0.13 eV higher, and isn't counted.", "Some polarisation reaches 1 per μm at 5.85 eV, and at 5.94 eV all of them do, a spread of 0.09 eV. By axis, it is first reached at 5.93 eV along a, 5.94 eV along b and 5.85 eV along c.", "Up to 13 eV, the mean ε₂, smoothed, has peaks of 3.1 at 6.1 eV, 1.7 at 7.7 eV, 1.7 at 9.3 eV and 1.8 at 10.3 eV."]}, "run_times": {"this_property": ["HSE06 single point with band energies (48 atoms, 6 k-points, bands at 3 k-points): 5.5 min on 32 vCPUs (AMD EPYC).", "r²SCAN single point with independent-particle optics, 2 runs (48 atoms, 24 k-points): 54 s (1 k-point for the optics, 108 empty bands) and 27 min (183 empty bands) on 16 vCPUs (AMD EPYC).", "Together these used 10 vCPU-hours."]}}